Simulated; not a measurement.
{"formula": "GeTaS3", "space_group": "Pnma", "property": "surface energy and work function", "of": {"face": "(0 0 1)", "termination": "S (out of TaS2), with Ge at 0.20 Å, S at 2.17 Å, TaS (out of TaS2) at 2.56 Å and TaS2 at 4.57 Å beneath it as cut"}, "method": {"name": "r²SCAN+rVV10 on a slab", "program": "dft", "known_error": "In our r²SCAN tests, work functions were 0.2 eV too low on average and up to 0.7 (37 faces of 16 crystals), and five elements' mean surface energies within 21% of measurement; compounds' are untested."}, "notes": ["The surface stress is rough: in our test on one face of a metal, it went from 0.8 to 1.9 N/m with the mesh and the thickness.", "Layers, chains or molecules can stay where the learned potential left them, with forces under the limit, so the outer atoms' moves are unsure.", "The cut isn't flat, but goes round some atoms.", "The cut breaks no bond between nearest neighbours.", "The slab is bare and stoichiometric. A learned potential (PET-OMat) chose its cut and starting positions, from which r²SCAN+rVV10 relaxed it. A reconstruction may have been missed, and no other thickness was tried.", "The values leave out spin–orbit coupling."], "values": {"surface_energy_J_per_m2": 0.18, "work_function_eV": 4.72, "tensile_surface_stress_averaged_over_directions_N_per_m": 0.2, "outer_atoms_move_out_from_slab_middle_A": {"S": 0.12}}, "structure": {"cell": {"a": 14.736, "b": 3.401, "c": 9.172}, "sites": [["Ge", "4c", 0.1926, 0.25, 0.133], ["Ta", "4c", 0.4419, 0.25, 0.8853], ["S", "4c", 0.1809, 0.25, 0.3958], ["S", "4c", 0.4184, 0.25, 0.6113], ["S", "4c", 0.4392, 0.25, 0.1524]], "relaxed_in": "r²SCAN+rVV10", "starting_structure": "a calculated one from the Alexandria database", "slab": {"atoms": 40, "thickness_A": 18.3, "surface_cell": {"a": 3.4, "b": 14.74, "gamma": 90.0}}}, "ground_state": {"method": "r²SCAN+rVV10", "program": "dft", "energy_above_hull_meV_per_atom": 96, "magnetic_order": "none"}, "run_times": {"this_property": ["The learned potential PET-OMat, first guess at the structure, which DFT may not use (20 atoms): 8 s on 4 vCPUs (AMD EPYC).", "The learned potential PET-OMat, screening and relaxations of candidate slabs, 4 runs: from 35 s (at most 112 atoms, 1 face) to 3.3 min (at most 112 atoms, 13 faces) on 16 vCPUs, summing to 6.9 min.", "r²SCAN+rVV10 relaxation in a fixed cell, 3 runs (cell with vacuum): from 16 s (20 atoms, 44 k-points, 4 steps) to 69 s (40 atoms, 33 k-points, 6 steps) on 16 vCPUs (AMD EPYC), summing to 2.2 min.", "r²SCAN+rVV10 single point, 6 runs: from 15 s (20 atoms, 96 k-points, cell with vacuum) to 57 s (40 atoms, 64 k-points, cell with vacuum) on 16 vCPUs, summing to 3.1 min.", "Together these used 3.3 vCPU-hours.", "These runs were for 3 cuts of its faces together."]}}